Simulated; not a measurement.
{"formula": "C26H30O10", "space_group": "P-1", "property": "Bader charges", "method": {"name": "r²SCAN+rVV10, with Bader's analysis of the density", "program": "our DFT code", "known_error": "In our tests on over 100 crystals, our DFT code's and VASP's mean charges of an element differed by 0.01 e in the median, and by about 0.3 e at most, in perchlorates, where our DFT code's match a calculation with all the electrons."}, "notes": ["Sites are numbered by element in the order of the structure's list, and are given only where an element's atoms differ by 0.05 e or more.", "A Bader charge is not an oxidation state: in a salt it's usually smaller, and in an alloy it also counts how the atoms share the space.", "Our own script averages the atoms' charges, and gives any maximum of the density on a bond between two like atoms of a non-metal or metalloid to those atoms.", "The remaining notes are on the crystal's structure and ground state.", "In a crystal of molecules, the gap in r²SCAN+rVV10 was typically 35 to 45% narrower than by G₀W₀ in our tests."], "values": {"mean_charges_e": {"C": 0.38, "H": 0.06, "O": -1.17}, "charges_of_unlike_sites_e": {"C1": 0.01, "C2": 0.99, "C3": -0.02, "C4": -0.02, "C5": -0.01, "C6": -0.02, "C7": 1.67, "C8": 0.57, "C9": 0.57, "C10": 0.42, "C11": 0.44, "C12": 0.4, "C13": -0.01, "H1": 0.08, "H2": 0.06, "H3": 0.09, "H4": 0.07, "H5": 0.08, "H6": 0.06, "H7": 0.07, "H8": 0.06, "H9": 0.01, "H10": 0.05, "H11": 0.05, "H12": 0.08, "H13": 0.03, "H14": 0.04, "H15": 0.05, "O1": -1.19, "O2": -1.14, "O3": -1.15, "O4": -1.23, "O5": -1.15}, "mean_basin_volumes_Å3": {"C": 8.5, "H": 6.2, "O": 15.2}}, "structure": {"cell": {"a": 8.223, "b": 8.408, "c": 8.956, "alpha": 80.44, "beta": 74.87, "gamma": 71.54}, "sites": [["C", "2i", 0.0119, 0.0819, 0.4526], ["C", "2i", 0.064, 0.8892, 0.6927], ["C", "2i", 0.0956, 0.5771, 0.7238], ["C", "2i", 0.1128, 0.7194, 0.7719], ["C", "2i", 0.1527, 0.4193, 0.8014], ["C", "2i", 0.1859, 0.7017, 0.9015], ["C", "2i", 0.2069, 0.0681, 0.3973], ["C", "2i", 0.227, 0.4018, 0.9284], ["C", "2i", 0.2423, 0.5463, 0.9799], ["C", "2i", 0.2821, 0.1054, 0.9598], ["C", "2i", 0.3243, 0.6642, 0.1589], ["C", "2i", 0.4255, 0.2071, 0.3659], ["C", "2i", 0.4497, 0.3338, 0.4522], ["H", "2i", 0.052, 0.8134, 0.4757], ["H", "2i", 0.0368, 0.5871, 0.6264], ["H", "2i", 0.1392, 0.3098, 0.7625], ["H", "2i", 0.1478, 0.111, 0.9598], ["H", "2i", 0.1962, 0.814, 0.9374], ["H", "2i", 0.1942, 0.7527, 0.1938], ["H", "2i", 0.3328, 0.0049, 0.0436], ["H", "2i", 0.3654, 0.0857, 0.8434], ["H", "2i", 0.3425, 0.45, 0.4514], ["H", "2i", 0.3849, 0.6202, 0.2579], ["H", "2i", 0.4081, 0.7255, 0.0684], ["H", "2i", 0.4392, 0.2446, 0.2417], ["H", "2i", 0.4268, 0.6374, 0.6034], ["H", "2i", 0.4529, 0.286, 0.5724], ["H", "2i", 0.5149, 0.0816, 0.3832], ["O", "2i", 0.0818, 0.0103, 0.7395], ["O", "2i", 0.2449, 0.1999, 0.4272], ["O", "2i", 0.2872, 0.2559, 1.0108], ["O", "2i", 0.313, 0.9502, 0.3312], ["O", "2i", 0.3117, 0.5183, 0.1059]], "relaxed_in": "r²SCAN+rVV10", "starting_structure": "a measured one from the Crystallography Open Database"}, "ground_state": {"method": "r²SCAN+rVV10", "program": "our DFT code", "energy_above_hull_meV_per_atom": 216, "magnetic_order": "none"}, "notes_on_the_results": {"notes": ["The remaining notes are on the crystal's structure and ground state.", "Its volume ends 9% smaller than in the measured structure from which it began. The calculation leaves out thermal and zero-point expansion."]}, "run_times": {"this_property": ["Our DFT code, r²SCAN+rVV10 single point with Bader charges (66 atoms, 80 k-points): 40 s on 16 vCPUs (AMD EPYC)."]}}